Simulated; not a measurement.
{"formula": "La2HfFe9", "space_group": "R-3m", "property": "magnetocrystalline anisotropy and orbital moments", "method": {"name": "r²SCAN with spin–orbit coupling, in the projected form, by second variation, summed by tetrahedra, without the spins' canting", "program": "dft", "known_error": "On 20 ferromagnetic metals in our tests, given their measured structures and orders, it had the measured easy direction for 16 and the anisotropy constant within a factor of two for 10, but another order can reverse its sign. r²SCAN has no unique form for spins that can tilt. On 60 random magnets with small cells, in the DFT code but with smearing, older PAW data and coarser k-meshes, the spin–orbit part in its multicollinear form, which we trust less, differed from the projected form's by a median of 21%, and had the other sign for 6."}, "notes": ["The anisotropy is for 0 K, and includes the dipolar energy. We haven't tested the orbital moments against measurements.", "An element's sites are numbered as they come in the structure.", "The remaining notes are on the crystal's structure and ground state.", "r²SCAN puts the magnetic metals Cr, Fe and Co too low in energy beside many of their compounds, so one that has been made can seem unstable, most of all where that element is among its competing phases.", "r²SCAN can give a metal moments that are too large, or that the real one lacks, and can choose the wrong order."], "caution": "Some of these results are doubtful; see the notes after them.", "structure": {"cell": {"a": 5.062, "c": 25.539}, "sites": [["La", "6c", 0, 0, 0.1397], ["Hf", "3a", 0, 0, 0], ["Fe", "3b", 0, 0, 0.5], ["Fe", "6c", 0, 0, 0.3328], ["Fe", "18h", 0.1648, 0.8352, 0.4104]], "relaxed_in": "r²SCAN", "starting_structure": "a guess, made by putting other elements into a known structure and scaling its cell"}, "values": {"anisotropy_constant_MJ_per_m3": -0.27, "anisotropy_energy_meV_per_magnetic_atom": -0.035, "easy_plane_at_right_angles_to": "c", "direction_is_clear_of_the_k_point_error": true, "field_that_turns_it_out_of_the_plane_T": 0.54, "spin_magnetisation_T": 1.25, "orbital_moments_μB": {"spins along c": {"La": -0.013, "Hf": -0.053, "Fe1": 0.02, "Fe2": 0.045, "Fe3": 0.041}, "spins along a": {"La": -0.016, "Hf": -0.061, "Fe1": 0.046, "Fe2": 0.044, "Fe3": 0.042}}}, "ground_state": {"method": "r²SCAN", "program": "dft", "energy_above_hull_meV_per_atom": 195, "magnetic_order": "ferrimagnetic"}, "notes_on_the_results": {"notes": ["Spin–orbit coupling is added to the collinear state by second variation. In r²SCAN the spin moments within atomic spheres are La −0.37, Hf −0.60, Fe1 2.66, Fe2 2.70, Fe3 2.66 μB. The magnetic atoms are taken to be those of Fe1, Fe2 and Fe3.", "The spins lie in the plane at right angles to c. Along c they cost 0.0349 meV per magnetic atom more, so K = −0.267 MJ/m³, to within about 0.022 from the k-points and how they are summed.", "In meV per magnetic atom, the energy along a less that along c is made of −0.055 from spin–orbit coupling in second variation with smearing, +0.004 from removing the smearing and +0.016 from the dipolar fields between the atoms (without a sample's shape). Half the change in each element's spin–orbit energy is La +0.103, Hf +0.036, Fe −0.195. That splits what two elements cause together equally between them, and would add up to the first part if second order were exact.", "Orbital moments are means over a site's atoms, projected on orthogonalised (Löwdin) atomic orbitals, in second variation, and positive where parallel to the atom's spin.", "As a magnet it has no easy axis, and so no magnetic hardness.", "The elements' parts nearly cancel, so second variation may be far off a self-consistent result.", "The dipolar part is summed over the spin density of the run without spin–orbit coupling. It leaves out each atom's field on itself, taking an atom to be all the points that lie nearest to it. With touching spheres as the atoms, it would be +0.017 meV per magnetic atom, in place of +0.016.", "In its projected form, r²SCAN sees the spin density only along the direction that is being tested, so a tilt of the spins away from that direction has no exchange field. Symmetry lets the spins cant when they lie along some of these directions. The projected form leaves out the energy of that canting, which can exceed the whole anisotropy, and reverse its sign.", "The finest k-mesh has 2,048 points. The directions' energies are summed on it by tetrahedra, which have no smearing but converge more slowly with the k-mesh. The density, the spin and orbital moments and the elements' shares have a Gaussian smearing of 0.1 eV. The PAW data and the cutoff, of 561 eV, are the defaults of the DFT code."]}, "run_times": {"this_property": ["r²SCAN single point (12 atoms, 256 k-points, spin-polarised): 1.7 min on 4 vCPUs (Intel Xeon).", "NumPy and SciPy, dipolar sum over the spin density: 26 s on 4 vCPUs (Intel Xeon).", "r²SCAN single point with force-theorem magnetic anisotropy, continued from the converged state (12 atoms, 256 k-points, 2,048-point k-mesh for the non-self-consistent bands, spin-polarised): 11 min on 4 vCPUs (Intel Xeon).", "Together these used 51 vCPU-minutes."]}}